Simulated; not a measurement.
{"formula": "KLi4NbO5", "space_group": "P-1", "property": "point defect", "of": {"defect": "Li vacancy", "site": ["Li", "2i", 0.1603, -0.0018, 0.3788]}, "method": {"name": "r²SCAN supercell at one k-point, searched from several starting structures in PBEsol, corrected for its size, and set against HSE06's band edges", "program": "VASP 6.6.1, with our DFT code for the band edges and the permittivity, and pydefect 0.10.1 for the correction", "known_error": "This sort of defect wasn't checked systematically, but donors' levels deeper than 0.1 eV were 0.4 eV from measured ones on average, and anion vacancies' 0.6 eV, and localised holes were up to 0.8 eV too deep; formation energies were 0.5 eV off for Schottky and Frenkel pairs, nearly all in halides, and a like calculation of neutral oxygen vacancies was 0.8 eV off."}, "notes": ["In such a compound of Nb, HSE06's gap may be too wide as well as too narrow, and the levels' depths err with it. The edges' error also passes into the formation energies of charged states, and of those with a shallow or localised carrier.", "The remaining notes are on the crystal's structure and ground state.", "In a wide-gap oxide of Ti, V, Nb, Ta, Mo or W, the gap in r²SCAN is typically 0 to 15% below the measured edge of absorption, by our tests."], "caution": "Some of these results are doubtful; see the notes after them.", "structure": {"cell": {"a": 5.774, "b": 5.886, "c": 8.212, "alpha": 88.22, "beta": 79.08, "gamma": 60.74}, "sites": [["K", "2i", 0.1139, 0.237, 0.0829], ["Li", "2i", 0.0952, 0.6107, 0.4159], ["Li", "2i", 0.1603, -0.0018, 0.3788], ["Li", "2i", 0.3859, 0.6637, 0.1142], ["Li", "2i", 0.4079, 0.3956, 0.602], ["Nb", "2i", 0.3558, 0.9396, 0.6988], ["O", "2i", 0.0221, 0.8158, 0.2257], ["O", "2i", 0.2408, 0.7562, 0.553], ["O", "2i", 0.2799, 0.2351, 0.4659], ["O", "2i", 0.424, 0.7125, 0.869], ["O", "2i", 0.474, 0.1649, 0.7785]], "relaxed_in": "r²SCAN", "starting_structure": "a calculated one from the Materials Project"}, "values": {"host_band_gap_eV": 5.59, "stable_charges": [0, -1], "further_charges_may_be_stable": true, "transition_levels": [{"charges": "0/-1", "above_valence_band_eV": 1.56, "below_conduction_band_eV": 4.04, "kind": "hole localised at the defect"}], "formation_energy_with_fermi_level_at_valence_band_top_eV": {"+1": 1.57, "0": 1.28, "-1": 2.84}, "formation_energy_with_fermi_level_in_mid_gap_eV": 0.04, "growth_for_these_energies": {"favours_the_defect": "most", "chemical_potentials_from_elements_at_0_K_eV": {"Li": -2.56}, "in_equilibrium_with": ["O₂ gas at 1000 K and 1 bar", "solid K₃NbO₄ (structure by analogy)", "solid Li₈Nb₂O₉ from the Materials Project"]}, "opposite_growth": {"chemical_potentials_from_elements_at_0_K_eV": {"Li": -0.62}, "in_equilibrium_with": ["elemental K", "solid KLi₆NbO₆ from OQMD", "solid LiNbO₂ from the Materials Project"], "adds_to_formation_energy_eV": 1.93}, "unpaired_electrons": {"0": 1, "-1": 0}, "capture_of_a_carrier": {"charge_before": 0, "captures": "electron", "zero_phonon_line_eV": 4.04, "relaxation_energy_eV": 1.45, "mean_phonon_energy_meV": 60, "huang_rhys_factor": 24.2, "classical_barrier_to_nonradiative_capture_eV": 1.16, "emission_peak_if_radiative_eV": 2.59, "emission_width_at_300_K_eV": 0.76}}, "ground_state": {"method": "r²SCAN", "program": "our DFT code", "energy_above_hull_meV_per_atom": 0, "magnetic_order": "none"}, "notes_on_the_results": {"notes": ["Charges from +1 to −1 were calculated, in a supercell of 88 atoms whose images lie 10.3 Å apart. There, at one mean-value k-point, away from Γ, VASP relaxed ten defect structures with PBEsol, and then, with r²SCAN, the best at each charge that the defect held. A relaxation stops, often at its first step in the second functional, once it is predicted to gain under 4 meV more in the first or 8 meV in the second, and that gain is counted. One that runs out of steps may have up to 50 meV left. The size correction (after Kumagai and Oba) uses a static permittivity of 9.7 to 13.5 by axis. Of three sites it is on the one that is lowest at a charge of −1, by 0.17 and 0.32 eV in PBEsol. Its other charges were started only there, and on another site its levels may differ. Of the four sites that Li has, only three were calculated.", "Aligned by the mean electrostatic potential, HSE06's valence-band top lies 0.75 eV below r²SCAN's, and its conduction-band bottom 0.38 eV above r²SCAN's, whose gap is 4.46 eV with the supercell's settings. Unless it is said below, a deep level stays put while those edges move, so its depth changes by that edge's shift.", "At the level (0/−1) the hole is localised on a pair of O that were 2.76 Å apart. Its energy is taken from the orbital that it empties, in the distorted cell with that orbital filled, since r²SCAN would spread it out, and moves with the valence-band top from r²SCAN to HSE06. It isn't known whether the defect can turn positive, since no starting structure put a second hole into the first one's distortion.", "At a charge of −1, its 5 nearest O (at first 1.94 to 2.16 Å away) move about 0.1 Å outwards. At a charge of 0 the defect has the localised hole. It is shared by two O, which close from 2.76 to 2.39 Å and hold 53% and 34% of its orbital.", "At a charge of +1 it or the atoms near it can rearrange, but the best such structure that was found misses being stable by 0.29 eV where it comes nearest: its 5 nearest O (at first 1.94 to 2.16 Å away) move by up to 0.3 Å outwards and 0.8 Å inwards, and two O have formed a bond of 1.52 Å.", "At a charge of 0 the defect can capture an electron from the conduction-band bottom, which frees 4.04 eV. The atoms then move, by 2.4 amu^½ Å in mass-weighted distance, and give 1.45 eV to phonons, so the emission peaks at 2.59 eV. Of that relaxation, 0.40 eV is the correction for the cell's size, mostly for the ions' polarisation beyond it. The motion and its forces are only those within the cell. By the forces that set off that motion, the phonons' mean energy is 60 meV, and so the Huang–Rhys factor is 24. That makes the band 0.69 eV wide at half its height in the cold, and 0.76 eV at 300 K. The two states' parabolas cross 1.2 eV up, which is the classical barrier to capture without light. Any error in HSE06's gap passes into these energies. Stiff modes rule the phonons' mean energy, so the Huang–Rhys factor is a lower bound. The electron is taken from its band's edge, though by this method it first traps itself in this crystal, by 0.87 eV, which would lower the zero-phonon line by as much. In our tests in GaN, this method's emission peaks were 0.15 to 0.9 eV too low.", "By this method a hole also traps itself in the perfect crystal, by 0.76 eV, so no more than the rest of its depth binds it to the defect.", "O₂ is taken as no richer than at 1000 K and 1 bar, and all else is at 0 K. With the Fermi level less than 2.76 eV below the conduction-band bottom its energy is below zero, so it would form until it had pushed the Fermi level back."]}, "run_times": {"this_property": ["Our DFT code, r²SCAN single point (22 atoms, 48 k-points): 10 s on 4 vCPUs (AMD EPYC).", "Our DFT code, HSE06 single point with band energies (22 atoms, 24 k-points, bands at 5 k-points): 2.1 min on 16 vCPUs (AMD EPYC).", "Our DFT code, r²SCAN single point with band energies (22 atoms, 75 k-points, bands at 4 k-points): 7 s on 16 vCPUs (AMD EPYC).", "Our DFT code, r²SCAN DFPT Γ-point phonons, permittivity and Born charges with their ground state (22 atoms, 48 k-points, further k-points of its own for the field's response): 42 s on 16 vCPUs (AMD EPYC).", "pydefect, finite-size charge corrections, 18 runs: 2 to 4 s each on 4 vCPUs (AMD EPYC), summing to 51 s.", "Its runs, timed or not, include those on the perfect crystal, and any on an element, but not those behind its hull of competing phases."]}}